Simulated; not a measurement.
{"formula": "Bi25FeO39", "space_group": "P1", "property": "orbital make-up of the electronic states", "method": {"name": "r²SCAN+U (U = 2.5 eV on Fe), with Löwdin's projections of the states", "program": "our DFT code", "known_error": "In our tests on eleven compounds of Cr to Ni, VASP's U, which acts on other orbitals than our DFT code's, gave the d states 1 to 9 points more of the valence edge, in one made the lowest empty state another band's, and moved the d states' centre up by up to 0.4 eV and the anion's p down by up to 0.6 in the five where those were compared, while another choice of orbitals often changes a share by 10 to 60% of itself."}, "notes": ["Our DFT code projects the states on free atoms' orbitals, made orthogonal by Löwdin's method, and our own script averages over energy, so counts and shares are approximate.", "A shell's centre is the mean energy of the middle 80% of its filled states, over all its element's atoms, and its marks are the means around their 10% and 90% points. Its count includes its share of the bonds, so a formally empty shell has one too.", "What a shell has below the lowest energy that is counted, as in the 2s bands of N, O and F, is left out, so its count can be short.", "Energies are from the valence-band top, and states are counted down to −12 eV, or −17 for Bi 6s. A shell may have gaps between its marks, so its centre is a mean and needn't be a level. Weight in a distant band can pull a mark far out, and the centre too.", "The U lowers the filled states of the shell that it acts on and raises the empty ones, so these figures depend on its size.", "The shares of the highest filled and the lowest empty state are means over any states that are degenerate with them. Those within 0.3 eV can differ, since a flatter band nearby can outweigh that state.", "The rest of the states lies in shells that aren't named, such as most elements' outer s, or in no orbital, as between the atoms. Most metals' empty p shells aren't projected on, so their neighbours' counts and shares take in part of that weight.", "These states are calculated without spin–orbit coupling, which would split Bi 6p.", "The remaining notes are on the crystal's structure and ground state.", "In our tests on oxides, the gap in r²SCAN with a U missed measured ones by 0.5 eV on average, and was about as often too wide as too narrow.", "With spin–orbit coupling a gap in r²SCAN+U is usually too narrow, so it needn't be nearer the real one than the gap without.", "r²SCAN+U can choose the wrong magnetic order, or give one to a crystal that really has none."], "caution": "The crystal's structure or ground state is in some doubt; see the notes after the results.", "values": {"filled_shells": {"Bi 6s": {"electrons_per_atom": 1.7, "centre_eV": -8.24, "lower_mark_eV": -10.1, "upper_mark_eV": -1.1}, "Bi 6p": {"electrons_per_atom": 1.4, "centre_eV": -3.4, "lower_mark_eV": -5.1, "upper_mark_eV": -1.2}, "Fe 3d": {"electrons_per_atom": 5.7, "centre_eV": -4.89, "lower_mark_eV": -5.9, "upper_mark_eV": -1.0}, "O 2p": {"electrons_per_atom": 5.0, "centre_eV": -2.39, "lower_mark_eV": -5.5, "upper_mark_eV": -0.6}}, "shares_within_0.3_eV_of_the_valence_band_top_percent": {"O 2p": 77, "Bi 6s": 12, "Bi 6p": 6, "Fe 3d": 3, "the rest": 2}, "shares_within_0.3_eV_of_the_conduction_band_bottom_percent": {"Bi 6p": 63, "O 2p": 13, "Bi 6s": 5, "Fe 3d": 4, "the rest": 15}, "shares_of_the_highest_filled_state_percent": {"O 2p": 77, "Bi 6s": 15, "Bi 6p": 6, "the rest": 2}, "shares_of_the_lowest_empty_state_percent": {"Bi 6p": 63, "O 2p": 9, "Bi 6s": 6, "Fe 3d": 6, "the rest": 15}, "other_spins_edge_below_the_valence_band_top_eV": 0.04, "other_spins_edge_above_the_conduction_band_bottom_eV": 0.05, "top_and_bottom_have_opposite_spins": false}, "structure": {"cell": {"a": 8.887, "b": 8.921, "c": 14.414, "alpha": 90.49, "beta": 90.36, "gamma": 109.79}, "sites": [["Bi", "1a", 0, 0, 0], ["Bi", "1a", -0.01, 0.3261, 0.5183], ["Bi", "1a", 0.0308, 0.6729, 0.6738], ["Bi", "1a", 0.0937, 0.623, 0.9246], ["Bi", "1a", 0.1634, 0.8282, 0.1888], ["Bi", "1a", 0.2047, 0.1939, 0.3291], ["Bi", "1a", 0.2453, 0.0738, 0.5764], ["Bi", "1a", 0.2569, 0.7327, 0.4355], ["Bi", "1a", 0.2846, 0.4204, 0.7581], ["Bi", "1a", 0.3454, 0.046, 0.8391], ["Bi", "1a", 0.3504, 0.3796, 0.0089], ["Bi", "1a", 0.4433, 0.5926, 0.2379], ["Bi", "1a", 0.49, 0.828, 0.6708], ["Bi", "1a", 0.4946, 0.4812, 0.5019], ["Bi", "1a", 0.5026, 0.8368, 0.0179], ["Bi", "1a", 0.541, 0.185, 0.1676], ["Bi", "1a", 0.5926, 0.12, 0.4165], ["Bi", "1a", 0.6538, 0.3269, 0.6891], ["Bi", "1a", 0.7099, 0.6761, 0.851], ["Bi", "1a", 0.7538, 0.2558, 0.9381], ["Bi", "1a", 0.798, 0.929, 0.2475], ["Bi", "1a", 0.8203, 0.866, 0.51], ["Bi", "1a", 0.843, 0.5467, 0.3376], ["Bi", "1a", 0.9153, 0.0823, 0.7454], ["Bi", "1a", 0.9971, 0.359, 0.1577], ["Fe", "1a", 0.7666, 0.6034, 0.0903], ["O", "1a", 0.0087, 0.1048, 0.2117], ["O", "1a", 0.0164, 0.6071, 0.4571], ["O", "1a", 0.0899, 0.316, 0.033], ["O", "1a", 0.1557, 1.0016, 0.7071], ["O", "1a", 0.1839, 0.6657, 0.7817], ["O", "1a", 0.1971, 0.1483, 0.9043], ["O", "1a", 0.2109, 0.6628, 0.2732], ["O", "1a", 0.2584, 0.7218, 0.5933], ["O", "1a", 0.2652, 0.8315, 0.9737], ["O", "1a", 0.2743, 0.3145, 0.593], ["O", "1a", 0.293, 0.3559, 0.2216], ["O", "1a", 0.3096, 0.0343, 0.2795], ["O", "1a", 0.3198, 0.5276, 0.4203], ["O", "1a", 0.3323, 0.5265, 0.9018], ["O", "1a", 0.3862, 0.6044, 0.0928], ["O", "1a", 0.4486, 0.2848, 0.4048], ["O", "1a", 0.4567, 0.2937, 0.7885], ["O", "1a", 0.4763, 0.9263, 0.1482], ["O", "1a", 0.4805, 0.0977, 0.6043], ["O", "1a", 0.4895, 0.5904, 0.7091], ["O", "1a", 0.5197, 0.1104, 0.9624], ["O", "1a", 0.5748, 0.8015, 0.5374], ["O", "1a", 0.651, 0.5063, 0.1972], ["O", "1a", 0.663, 0.502, 0.9809], ["O", "1a", 0.69, 0.6428, 0.4049], ["O", "1a", 0.6877, 0.1816, 0.2803], ["O", "1a", 0.702, 0.1604, 0.7724], ["O", "1a", 0.7574, 0.3284, 0.4715], ["O", "1a", 0.7688, 0.2242, 0.0928], ["O", "1a", 0.7829, 0.8214, 0.0948], ["O", "1a", 0.7698, 0.8494, 0.7226], ["O", "1a", 0.8127, 0.529, 0.7836], ["O", "1a", 0.825, 0.0414, 0.9188], ["O", "1a", 0.8197, 0.0204, 0.4035], ["O", "1a", 0.8832, 0.098, 0.5926], ["O", "1a", 0.9568, 0.7928, 0.9043], ["O", "1a", 0.9577, 0.7945, 0.2856], ["O", "1a", 0.9657, 0.419, 0.6476], ["O", "1a", 0.9758, 0.5903, 0.099]], "relaxed_in": "r²SCAN+U (U = 2.5 eV on Fe)", "starting_structure": "a calculated one from the Materials Project"}, "ground_state": {"method": "r²SCAN+U", "program": "our DFT code", "energy_above_hull_meV_per_atom": 5, "magnetic_order": "ferromagnetic", "kind_of_order_is_decided_in_this_method": false}, "notes_on_the_results": {"notes": ["The remaining notes are on the crystal's structure and ground state.", "The magnetic order is undecided, since the lowest states are too close to rank with confidence. The spins lie 8.9 Å or more apart and hardly couple, so they would be paramagnetic at all but the lowest temperatures.", "The ground state's band edges weren't searched for again with spin–orbit coupling, so its gap with that may be too wide."]}, "run_times": {"this_property": ["Our DFT code, r²SCAN+U single point with density of states (65 atoms, 3×3×3 k-mesh, 196-point k-mesh for the density of states, spin-polarised): 47 min on 16 vCPUs (AMD EPYC)."]}}